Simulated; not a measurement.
{"formula": "InAtBr", "space_group": "Cm", "property": "spin–orbit splittings at the band edges", "method": {"name": "r²SCAN with spin–orbit coupling", "program": "dft", "known_error": "In our tests on 11 semiconductors with no atom heavier than tellurium, r²SCAN's split-off energies were typically 5% under the measured ones (in Carrier and Wei, arXiv:cond-mat/0403409), while its gaps are usually too narrow, and its spin splittings have had only one test against measurement (Sakano et al., arXiv:1205.3005)."}, "notes": ["The bands, and so the gap, were made self-consistent with spin–orbit coupling, with no atom moved.", "Coordinates of k are in the reciprocal axes of the conventional cell.", "The remaining notes are on the crystal's structure and ground state.", "Nearly all the compounds of At from which the hull is built are copies of like elements' compounds, so a missing competing phase is likelier than usual.", "Spin–orbit coupling, left out unless a result names it, is strong in At. In our r²SCAN tests it raised four astatides' formation energies by 0.2 eV per At atom, lowered KAtF₄'s by as much, and narrowed the astatides' gaps by up to 0.9 eV.", "The gap in r²SCAN+rVV10 is typically 20 to 30% too narrow, by our tests.", "With spin–orbit coupling a gap in r²SCAN+rVV10 is usually too narrow, so it needn't be nearer the real one than the gap without."], "caution": "The crystal's structure or ground state is in some doubt; see the notes after the results.", "values": {"r²SCAN_gap_without_the_coupling_eV": 2.3, "r²SCAN_gap_with_the_coupling_eV": 1.95, "valence_top_at": "near k = (1, 0.27, −0.5)", "conduction_bottom_at": "near k = (0.4, 0, 0.07)", "valence_spin_splitting_meV": 390, "valence_spin_splitting_coefficient_α_eV_Å": 0.84, "conduction_spin_splitting_meV": 59}, "structure": {"cell": {"a": 8.949, "b": 11.138, "c": 6.203, "beta": 128.73}, "sites": [["In", "2a", 0, 0, 0], ["In", "2a", 0.4647, 0, 0.9487], ["At", "4b", 0.1969, 0.212, 0.0804], ["Br", "2a", 0.6441, 0, 0.586], ["Br", "2a", 0.9658, 0, 0.3841]], "relaxed_in": "r²SCAN+rVV10", "starting_structure": "a guess, made by putting other elements into another crystal's structure, with its cell estimated from like compounds, by learned potentials and a fit to DFT's volumes"}, "ground_state": {"method": "r²SCAN+rVV10", "program": "dft", "energy_above_hull_meV_per_atom": 36, "magnetic_order": "none"}, "notes_on_the_results": {"notes": ["Without the coupling, neither edge is a threefold level that lies clear of the other bands, so no split-off energy is given.", "Spins at the valence edge: the next level's spin isn't opposed to the edge's. The edge and the nearest level with an opposed spin lie 390 meV apart. The edge lies 0.153 Å⁻¹ from the zone-boundary point k = (1, 0, −0.5), where time reversal makes them meet, and 118 meV higher than the band there. Near that point they part by 2αk, with a linear coefficient α of 0.84 eV Å along [0 1 0], 0.12 roughly along [3 0 −1], and next to nothing at right angles to both. The spins keep mostly to one axis, roughly along [2 0 3]. Their component along it makes up 96% of their squared length, with each direction of k weighted by its splitting squared. Rashba's pattern makes up 58% of the spins' squared length, with the same weights.", "Spins at the conduction edge: the band's two branches lie 59 meV apart, with their spins along [0 1 0]. The edge is a valley away from the k-points at which time reversal makes them meet, so it has no linear coefficient. Of such points the band comes nearest to the edge at Γ, 228 meV higher, near which its branches part by 2αk, with α of 0.55 eV Å roughly along [1 0 2], 0.44 along [0 1 0], and next to nothing at right angles to both.", "The remaining notes are on the crystal's structure and ground state.", "The crystal's relaxation moved far from the starting structure.", "The crystal's relaxation began in space group P1 with 6 atoms in the primitive cell, and ended within 0.03 Å of the higher symmetry of space group Cm."]}, "run_times": {"this_property": ["r²SCAN single point, 2 runs (6 atoms): 24 s (45 k-points) and 73 s (175 k-points) on 4 vCPUs (Intel Xeon).", "r²SCAN single point with band energies (6 atoms, 45 k-points, bands at 162 k-points): 35 s on 16 vCPUs (Intel Xeon).", "r²SCAN single point with band energies, 2 runs (6 atoms, 45 k-points): 60 s (bands at 60 k-points) and 65 s (bands at 66 k-points) on 4 vCPUs (Intel Xeon).", "r²SCAN+SOC single point with band energies (6 atoms, 45 k-points, with a search for the band edges over many further k-points): 7.0 min on 16 vCPUs (Intel Xeon).", "Together these used 2.3 vCPU-hours."]}}